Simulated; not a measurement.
{"material": "amorphous Ti₅₇Zr₃₃Si₁₀", "family": "amorphous metals", "design": {"base": "Ti", "second": "Zr", "second_percent": 33, "third": "Si", "third_percent": 10, "fourth": null, "fourth_percent": 0}, "nominal_atomic_percent": {"Si": 10.0, "Ti": 57.0, "Zr": 33.0}, "method": "The learned potential PET-MAD-S 1.6 cooled 6 melts of about 100 atoms (starting temperature 1900 to 2300 K) at 21 to 71 K/ps, with its pressure corrected to DFT's, to 45% of their starting temperature, and then to 300 K in a few ps. r²SCAN then relaxed each glass's atoms and volume at 0 K. So fast a quench leaves more disorder than a real glass has, and the composition may really crystallise or unmix. VASP then calculated the cells in r²SCAN at one k-point, without spin. A cell counts as relaxed if no force is over 0.15 eV/Å. A learned potential proposes how the ions follow a strain, and directions in which it slides are pinned. That can leave one cell's modulus a fifth too high. The moduli are Voigt's averages, an upper bound. Neighbours are counted within the mean of their solid-angle shells, and their means are over the atoms. The mean bond length averages each kind of bond's median. In the list of neighbours alone, the pairs of Zr with any metal are instead counted up to the first minimum in each pair's radial distribution function, pooled over our metallic glasses: 4.06 Å for Ti–Zr and 4.18 Å for Zr–Zr. Those minima are broad, and cutoffs that were 0.1 Å shorter would lower the count around Zr by 2%. The longest of those pairs needn't touch. The solid-angle shells leave out a large atom's furthest neighbours, so the mean coordination number is under this list's average of 13.0, and the mean bond length is shorter than it would be over this list's pairs. Counts up to those minima weren't in the check against measurements. The formation energy is from the elements' crystals and molecules, whose runs had their own cutoff and k-meshes, with no correction.", "check_against_measurements": {"summary": "Against measurements on amorphous metals, this method's mean error, and its root-mean-square error in a change, were: density 3% high and 9% (31 cases); Young's modulus 9% low and 17% (58 cases, and 2 with no value). Over amorphous materials of all sorts, they were 1% high and 2% for 50 bond lengths, and 1% high and 13% for 53 coordination numbers. No formation energy or thermal conductivity was compared. Magnetisations were compared almost only for alloys rich in Fe, Co and Ni. The spins start parallel, so a dilute alloy can keep a moment here and really be no ferromagnet, as Co₄₅Y₅₅ did, with 0.12 T.", "properties": {"density": {"bar": "missed, with an error in a change of 9%, against a bar of 5.5% and 80% for predicting no change", "least_change_taken_as_resolved": "10%"}, "Young's modulus": {"bar": "missed, with an error in a change of 17% (20% among films), against a bar of 11% and 81% for predicting no change", "least_change_taken_as_resolved": "22%"}}}, "density_g_per_cm3": {"mean": 5.305, "standard_error": 0.006, "cells": 6}, "youngs_modulus_gpa": null, "mean_coordination": {"mean": 12.093, "standard_error": 0.06, "cells": 6}, "mean_bond_length_angstrom": {"mean": 2.98, "standard_error": 0.003, "cells": 6}, "formation_energy_ev_per_atom": {"mean": -0.073, "standard_error": 0.002, "cells": 6}, "reuss_lower_bound_on_youngs_modulus_gpa": null, "neighbours": {"Si": {"Si": {"number": 0.067, "median_distance_angstrom": 3.033}, "Ti": {"number": 6.017, "median_distance_angstrom": 2.686}, "Zr": {"number": 3.9, "median_distance_angstrom": 2.826}}, "Ti": {"Si": {"number": 1.056, "median_distance_angstrom": 2.686}, "Ti": {"number": 6.801, "median_distance_angstrom": 2.896}, "Zr": {"number": 4.684, "median_distance_angstrom": 3.109}}, "Zr": {"Si": {"number": 1.182, "median_distance_angstrom": 2.826}, "Ti": {"number": 8.091, "median_distance_angstrom": 3.109}, "Zr": {"number": 5.485, "median_distance_angstrom": 3.276}}}, "notes_on_the_results": {"why_null": "Values of youngs_modulus_gpa and reuss_lower_bound_on_youngs_modulus_gpa that aren't known to be sound are left out.", "remarks": ["1 of the 6 melts showed Bragg peaks at first, and ended amorphous only when cooled again, faster."]}, "run_times": ["melt and quench on the learned potential PET-MAD-S 1.6 (with VASP's single points, to correct its pressure), 6 runs (100 atoms): 7,955 to 10,882 s each on 4 vCPUs (AMD EPYC).", "r²SCAN relaxation in VASP, 6 runs (100 atoms): 1,100 to 3,552 s each on 16 vCPUs (AMD EPYC, Intel Xeon).", "r²SCAN elastic constants in VASP, 6 runs (100 atoms): 1,699 to 2,326 s each on 16 vCPUs (AMD EPYC, Intel Xeon)."]}